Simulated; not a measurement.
{"formula": "ScCrAl5", "space_group": "P4/mmm", "property": "Bader charges", "method": {"name": "r²SCAN, with Bader's analysis of the density", "program": "our DFT code", "known_error": "In our tests on over 100 crystals, our DFT code's and VASP's mean charges of an element differed by 0.01 e in the median, and by about 0.3 e at most, in perchlorates, where our DFT code's match a calculation with all the electrons."}, "notes": ["Sites are numbered by element in the order of the structure's list, and are given only where an element's atoms differ by 0.05 e or more.", "A Bader charge is not an oxidation state: in a salt it's usually smaller, and in an alloy it also counts how the atoms share the space.", "Our own script averages the atoms' charges, and gives any maximum of the density on a bond between two like atoms of a non-metal or metalloid to those atoms.", "Electrons between the atoms, as in an electride, count as an atom's unless the density has a maximum there.", "The remaining notes are on the crystal's structure and ground state.", "r²SCAN puts the magnetic metals Cr, Fe and Co too low in energy beside many of their compounds, so one that has been made can seem unstable, most of all where that element is among its competing phases.", "r²SCAN can give a metal moments that are too large, or that the real one lacks, and can choose the wrong order."], "caution": "The crystal's structure or ground state is in some doubt; see the notes after the results.", "values": {"mean_charges_e": {"Sc": 1.35, "Cr": -1.13, "Al": -0.04}, "charges_of_unlike_sites_e": {"Al1": -0.54, "Al2": 0.08}, "mean_basin_volumes_Å3": {"Sc": 11.5, "Cr": 20.1, "Al": 18.0}}, "structure": {"cell": {"a": 4.289, "c": 6.613}, "sites": [["Sc", "1a", 0, 0, 0], ["Cr", "1b", 0, 0, 0.5], ["Al", "1c", 0.5, 0.5, 0], ["Al", "4i", 0, 0.5, 0.2919]], "relaxed_in": "r²SCAN", "starting_structure": "a calculated one from the Alexandria database"}, "ground_state": {"method": "r²SCAN", "program": "our DFT code", "energy_above_hull_meV_per_atom": 109, "magnetic_order": "antiferromagnetic"}, "notes_on_the_results": {"notes": ["The remaining notes are on the crystal's structure and ground state.", "Against the structure on which the magnetic orders were first compared, the lowest one's relaxation strains the crystal by up to 2.3%."]}, "run_times": {"this_property": ["Our DFT code, r²SCAN single point with Bader charges (14 atoms, 392 k-points, spin-polarised): 22 s on 16 vCPUs (Intel Xeon)."]}}